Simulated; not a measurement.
{"formula": "NiCu2", "space_group": "Cm", "property": "Bader charges", "method": {"name": "r²SCAN, with Bader's analysis of the density", "program": "our DFT code", "known_error": "In our tests on over 100 crystals, our DFT code's and VASP's mean charges of an element differed by 0.01 e in the median, and by about 0.3 e at most, in perchlorates, where our DFT code's match a calculation with all the electrons."}, "notes": ["A Bader charge is not an oxidation state: in a salt it's usually smaller, and in an alloy it also counts how the atoms share the space.", "Our own script averages the atoms' charges, and gives any maximum of the density on a bond between two like atoms of a non-metal or metalloid to those atoms.", "Electrons between the atoms, as in an electride, count as an atom's unless the density has a maximum there."], "caution": "The crystal's structure or ground state is in some doubt; see the notes after the results.", "values": {"mean_charges_e": {"Ni": -0.06, "Cu": 0.03}, "mean_basin_volumes_Å3": {"Ni": 11.2, "Cu": 11.0}}, "structure": {"cell": {"a": 9.303, "b": 2.489, "c": 5.963, "beta": 106.02}, "sites": [["Ni", "2a", 0, 0, 0], ["Ni", "2a", 0.3386, 0, 0.6753], ["Cu", "2a", 0.0584, 0, 0.6164], ["Cu", "2a", 0.3925, 0, 0.2818], ["Cu", "2a", 0.6697, 0, 0.3375], ["Cu", "2a", 0.7239, 0, 0.9476]], "relaxed_in": "r²SCAN", "starting_structure": "a calculated one from the Alexandria database"}, "ground_state": {"method": "r²SCAN", "program": "our DFT code", "energy_above_hull_meV_per_atom": 42, "magnetic_order": "ferromagnetic", "kind_of_order_is_decided_in_this_method": false}, "notes_on_the_results": {"notes": ["The remaining notes are on the crystal's structure and ground state.", "Another structure of this formula, one from Alexandria in space group P-3m1, lies 21 meV per atom below the crystal.", "The magnetic order is undecided, since the lowest states are too close to rank with confidence. DFT often gives a metal weak moments that the real one lacks, so this one's may not be real."]}, "run_times": {"this_property": ["Our DFT code, r²SCAN single point with Bader charges (6 atoms, 1,600 k-points, spin-polarised): 90 s on 16 vCPUs (AMD EPYC)."]}}